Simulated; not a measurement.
{"formula": "BaCuPdF6", "space_group": "C2", "property": "Bader charges", "method": {"name": "r²SCAN+U (U = 3 eV on Cu), with Bader's analysis of the density", "program": "our DFT code", "known_error": "In our tests on over 100 crystals, our DFT code's and VASP's mean charges of an element differed by 0.01 e in the median, and by about 0.3 e at most, in perchlorates, where our DFT code's match a calculation with all the electrons."}, "notes": ["A Bader charge is not an oxidation state: in a salt it's usually smaller, and in an alloy it also counts how the atoms share the space.", "Our own script averages the atoms' charges, and gives any maximum of the density on a bond between two like atoms of a non-metal or metalloid to those atoms.", "The remaining notes are on the crystal's structure and ground state.", "r²SCAN+U can choose the wrong magnetic order, or give one to a crystal that really has none.", "Where Cu is beyond divalent, the gap and the moments can be false: r²SCAN with a U gave both to LaCuO₃, whose films are paramagnetic metals (Wang et al., arXiv:2504.07369, 2025)."], "caution": "The crystal's structure or ground state is in some doubt; see the notes after the results.", "values": {"mean_charges_e": {"Ba": 1.77, "Cu": 1.44, "Pd": 1.3, "F": -0.75}, "mean_basin_volumes_Å3": {"Ba": 26.4, "Cu": 8.9, "Pd": 15.2, "F": 15.8}}, "structure": {"cell": {"a": 5.689, "b": 9.333, "c": 5.578, "beta": 92.34}, "sites": [["Ba", "2a", 0, 0, 0], ["Cu", "2b", 0, 0.3238, 0.5], ["Pd", "2b", 0, 0.6616, 0.5], ["F", "4c", 0.1353, 0.4744, 0.7007], ["F", "4c", 0.1694, 0.1794, 0.6867], ["F", "4c", 0.187, 0.8078, 0.7345]], "relaxed_in": "r²SCAN+U (U = 3 eV on Cu)", "starting_structure": "a calculated one from the Alexandria database"}, "ground_state": {"method": "r²SCAN+U", "program": "our DFT code", "energy_above_hull_meV_per_atom": 53, "magnetic_order": "ferrimagnetic", "kind_of_order_is_decided_in_this_method": false}, "notes_on_the_results": {"notes": ["The remaining notes are on the crystal's structure and ground state.", "The magnetic order is undecided, since the lowest states are too close to rank with confidence.", "The gap depends on the order: in r²SCAN+U and on the same k-points, another state, with opposed spins and no net moment, has a gap that is 0.09 eV narrower.", "The crystal has moments on Pd, which has no U, and in our tests on such compounds the gap in r²SCAN+U was typically a third of HSE06's."]}, "run_times": {"this_property": ["Our DFT code, r²SCAN+U single point with Bader charges (9 atoms, 256 k-points, spin-polarised): 34 s on 16 vCPUs (AMD EPYC)."]}}